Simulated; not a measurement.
{"formula": "Ba8Bi4O17", "space_group": "I4mm", "property": "lattice thermal conductivity", "of": {"temperature_K": 300}, "method": {"name": "harmonic phonons by finite displacements in r²SCAN", "program": "Our DFT code for the forces and phonopy 4.13 for the interpolation, with our own scripts for the force constants and sums", "known_error": "In our tests of r²SCAN, 11 of 136 crystals with a measured structure had an imaginary mode, and in 7 crystals whose lowest mode was at 20i to 73i cm⁻¹, VASP's lay within 9 cm⁻¹ of it."}, "notes": ["The vibrations are calculated without spin–orbit coupling, which can shift them with such heavy atoms.", "The remaining notes are on the crystal's structure and ground state.", "The gap in r²SCAN is typically 20 to 30% too narrow, by our tests."], "caution": "Some of these results are doubtful; see the notes after them.", "structure": {"cell": {"a": 6.312, "c": 26.973}, "sites": [["Ba", "2a", 0, 0, 0], ["Ba", "2a", 0, 0, 0.3457], ["Ba", "4b", 0, 0.5, 0.0839], ["Ba", "4b", 0, 0.5, 0.2405], ["Ba", "4b", 0, 0.5, 0.4287], ["Bi", "2a", 0, 0, 0.1732], ["Bi", "2a", 0, 0, 0.5128], ["Bi", "2a", 0, 0, 0.6718], ["Bi", "2a", 0, 0, 0.8487], ["O", "2a", 0, 0, 0.0978], ["O", "2a", 0, 0, 0.2511], ["O", "2a", 0, 0, 0.4376], ["O", "2a", 0, 0, 0.5955], ["O", "2a", 0, 0, 0.7727], ["O", "8c", 0.2204, 0.2204, 0.8728], ["O", "8c", 0.2323, 0.2323, 0.5187], ["O", "8c", 0.2417, 0.2417, 0.1789]], "relaxed_in": "r²SCAN", "starting_structure": "a calculated one from the Materials Project"}, "values": {"conductivity_W_per_m_K": null}, "ground_state": {"method": "r²SCAN", "program": "our DFT code", "energy_above_hull_meV_per_atom": 45, "magnetic_order": "none"}, "notes_on_the_results": {"notes": ["No conductivity was calculated, since the Boltzmann equation needs every phonon to be real.", "There are imaginary modes at 4 of the 4 wavevectors that were calculated. The lowest calculated mode is 95i cm⁻¹ at Γ. It has 88% of its kinetic energy on O and 10% on Ba. O moves furthest. So the crystal would distort at 0 K, unless zero-point motion prevents it. Heat can make such a structure stable, which harmonic phonons can't show.", "The remaining notes are on the crystal's structure and ground state.", "Another structure of this formula, one from the Materials Project in space group Cm, lies 35 meV per atom below the crystal."]}, "run_times": {"this_property": ["Our DFT code, r²SCAN single point (29 atoms, 72 k-points): 49 s on 4 vCPUs (AMD EPYC).", "Our DFT code, r²SCAN single point, 141 runs: from 19 s (29 atoms, 72 k-points) to 2.3 min (58 atoms, 36 k-points) on 16 vCPUs, summing to 2.7 h.", "Our DFT code, r²SCAN DFPT permittivity and Born charges with their ground state (29 atoms, 25 k-points, further k-points of its own for the field's response): 63 s on 16 vCPUs (AMD EPYC).", "phonopy, phonon spectrum and thermal properties from given force constants (29 atoms): 7 s on 4 vCPUs (AMD EPYC).", "phonopy, phonon density of states from given force constants (29 atoms): 4 s on 4 vCPUs (AMD EPYC).", "Together these used 43 vCPU-hours."]}}